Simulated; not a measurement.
{"formula": "Ba4SrTe5", "space_group": "I4/mmm", "property": "refractive index and optical absorption", "method": {"name": "r²SCAN with spin–orbit coupling, by independent particles, with the shift that would give HSE06's gap without the coupling, and without excitons, local fields or phonons", "program": "dft", "known_error": "In our tests it missed 15 measured gaps of compounds of Tl, Pb or Bi by 0.4 eV on average, mostly too low, and eight refractive indices were 4% too high."}, "notes": ["Each transition is smeared by 0.1 eV, which limits how well an onset is placed.", "The onsets share the error of HSE06's gap. In our tests on 150 semiconductors to which it gave 1 to 4 eV, HSE06 missed the measured gap by 0.3 eV on average, and was up to about 1 eV too narrow in ionic ones.", "The remaining notes are on the crystal's structure and ground state.", "The gap in r²SCAN+rVV10 is typically 20 to 30% too narrow, by our tests.", "With spin–orbit coupling a gap in r²SCAN+rVV10 is usually too narrow, so it needn't be nearer the real one than the gap without."], "caution": "Some of these results are doubtful; see the notes after them.", "values": {"refractive_index_at_long_wavelengths": 2.33, "electronic_permittivity": 5.43, "refractive_index_at_589_nm": 2.56, "birefringence_at_long_wavelengths": 0.0, "birefringence_at_589_nm": 0.002, "abbe_number": null, "onset_of_direct_absorption_at_1_per_μm_eV": 2.42, "onset_above_band_gap_eV": 0.39, "onset_of_direct_absorption_at_10_per_μm_eV": 2.98, "direct_absorption_at_589_nm_per_μm": 0.013, "efficiency_of_an_ideal_solar_cell_0.5_μm_thick_by_direct_absorption_percent": 12.1}, "structure": {"cell": {"a": 4.92, "c": 34.728}, "sites": [["Ba", "4e", 0, 0, 0.199], ["Ba", "4e", 0, 0, 0.4013], ["Sr", "2a", 0, 0, 0], ["Te", "2b", 0, 0, 0.5], ["Te", "4e", 0, 0, 0.0973], ["Te", "4e", 0, 0, 0.3001]], "relaxed_in": "r²SCAN+rVV10", "starting_structure": "a calculated one from the Alexandria database"}, "ground_state": {"method": "r²SCAN+rVV10", "program": "dft", "energy_above_hull_meV_per_atom": 11, "magnetic_order": "none"}, "notes_on_the_results": {"notes": ["Every transition is moved up by 0.34 eV, which without the coupling would make the least direct gap 2.33 eV, as in HSE06. The coupling narrows r²SCAN's least direct gap by 0.26 eV, to 1.73 eV, which the shift makes 2.06 eV. It narrows r²SCAN's band gap by 0.26 eV, and the same change turns the 2.29 eV in HSE06 into 2.02 eV.", "Direct absorption that is under 1 per μm, but can still matter in a thick piece, begins at the least direct gap of 2.06 eV. The absorption at 589 nm is rough: near that height above the edge, a sum on this k-mesh without the coupling is up to 20% off the converged absorption. The absorption that is given below without the coupling is the converged one.", "The polarisations' onsets lie close together: their spread, from where one reaches 1 per μm to where all do, is 0.04 eV.", "Up to 9 eV, the mean ε₂, smoothed by 0.1 eV, has a peak of 8.0 at 5.9 eV.", "Light of 589 nm lies above the direct gap, so the index there is the real part of a complex one, which we haven't tested and which can change fast with the wavelength. The mean index rises by 0.2863 from 656 to 486 nm, for an Abbe number of 5.5, which doesn't count, since the crystal absorbs at or near those wavelengths.", "Sunlight (AM1.5G) offers 14.1 mA/cm² above the band gap of 2.02 eV, of which a film 500 nm thick on a mirror, with no reflection at its front, absorbs 7.7. With only the radiative loss of a perfect absorber with that gap, a film's efficiency would be 12.1%.", "Without the coupling, by the same functional and shift, absorption would reach 1 per μm at 2.64 eV, which is 0.35 eV above its band gap of 2.29 eV; the index at 589 nm would be 2.53; a film's efficiency would be 8.9%.", "The remaining notes are on the crystal's structure and ground state.", "Another structure of this formula, one built by analogy with a form of Ba₄CaTe₅, in space group R-3m, lies 6 meV per atom below the crystal."]}, "run_times": {"this_property": ["r²SCAN single point, 2 runs (10 atoms): 7 s (25 k-points) and 13 s (128 k-points) on 4 vCPUs (AMD EPYC).", "r²SCAN single point with band energies, 5 runs (10 atoms, 25 k-points): from 8 s (bands at 6 k-points) to 14 s (bands at 31 k-points) on 4 vCPUs (AMD EPYC), summing to 46 s.", "HSE06 single point with band energies (10 atoms, 25 k-points, bands at 4 k-points): 16 s on 16 vCPUs (AMD EPYC).", "r²SCAN+SOC single point with band energies (10 atoms, 25 k-points, with a search for the band edges over many further k-points): 14 s on 16 vCPUs (AMD EPYC).", "r²SCAN+SOC single point with independent-particle optics (10 atoms, 49 k-points, 3,136-point k-mesh for the optics, 320 bands): 14 min on 16 vCPUs (AMD EPYC).", "r²SCAN single point with independent-particle optics (10 atoms, 49 k-points, 3,136-point k-mesh for the optics, 160 bands): 69 s on 16 vCPUs (AMD EPYC).", "r²SCAN single point with independent-particle optics (10 atoms, 49 k-points, 160 bands, k·p interpolation between the k-points): 68 s on 4 vCPUs (AMD EPYC).", "Together these used 4.4 vCPU-hours."]}}